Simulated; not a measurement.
{"material": "Two layers of ZrSe₂, antiparallel, under a vertical pressure of 2 GPa", "series": ["Two layers of ZrSe₂, antiparallel: the vertical pressure changes"], "method": "Plane-wave PAW DFT in VASP, with static nuclei and a dipole correction, for a free-standing stack. It's relaxed in r²SCAN+rVV10 at 380 eV and 12×12 k-points, and again in each of rev-vdW-DF2, optB86b-vdW and LDA, on that method's own lattice. The lattice is the lone layer's. HSE06-D3(BJ) gives single points on the r²SCAN+rVV10 structures, at 350 eV and 9×9 k-points. Levels are generalised Kohn–Sham ones, on the mesh and the lines of symmetry, or for HSE06 on its mesh and at the main method's edges and valleys. Spin–orbit coupling is left out unless it's named, and starts with spin were tried in r²SCAN+rVV10. Each layer's type of structure is assumed, and it may never have been made in that form. The whole upper layer is shifted along the cell's long diagonal, and at each shift only its mean place in the plane is held. Each stacking keeps its symmetry, which in the hollows is threefold. Barriers and stresses are read from a Fourier series through those energies and slopes. The pressure is a constant force on the outermost atoms, whose work the energies include. Real bilayers switch by moving their walls, so the barrier gives no coercive field. The FFT grids are set by hand, so that compared runs share them, and VASP warns wherever one is under its accurate size.", "definitions": "In the eclipsed stacking the facing anions lie over each other, and the hollow ones are a third and two thirds of the cell's long diagonal from it. A stacking's letters are its planes' sites from the bottom, with capitals for the anions and a space between layers. Two layers are parallel if the sites run the same way from the first plane of each to its second. The binding energy is against the layers alone on the same lattice, per area of one interface, and a spacing is between the facing planes of atoms. The potential's step is the electrostatic potential in the vacuum above less that below, and so is positive where the dipole points up. An electron's vacuum level is that much higher below than above. The polarisation is the dipole per area, which is ε₀ times the step. The moved electrons are those that cross the middle of a gap as the layers are put together.", "known_errors": ["Against measurements, r²SCAN+rVV10's mean absolute error, as a share of their mean, is 16% for the steps of BN's and four dichalcogenides' parallel stacks of 2 to 6 layers (chiefly Wang et al., arXiv:2108.07659, and Cao et al., arXiv:2407.20303; 14 values, mostly too low; 18% in changes between like cases, with 13 of 16 the right way; mark met); 2.8% for a BN bilayer's steps up to 1.7 GPa (arXiv:2609.30491; 5 values, mostly too high; 13% in changes between like cases, with 10 of 10 the right way; mark met); 6% for the splittings at K between the layers of WSe₂ (2 values; 36% in changes between like cases, with 1 of 1 the right way; mark met); 7% for bilayers' shear modes (10 values, mostly too low; 29% in changes between like cases, with 4 of 4 the right way; mark met); 6% for their breathing modes (7 values, mostly too low; 48% in changes between like cases, with 5 of 5 the right way; mark met); 51% for a shear wall's width in WS₂ (Weston et al., arXiv:1911.12664, who don't define it; 1 value, too high; mark missed); 0.3% for hexagonal layers' lattice constants, against their bulk crystals' (11 values, mostly too high; 2.2% in changes between like cases, with 53 of 53 the right way; mark met); 1.6% for the distances between layers' middles, against their bulk crystals' (13 values, mostly too high; 3.4% in changes between like cases, with 67 of 67 the right way; mark met). The marks are our own, and were set beforehand.", "Barriers and binding energies weren't checked against measurements. In an early sample of these bilayers, the bridge's energy differs from the RPA's by 6% (40 cases, and 30% at worst) in r²SCAN+rVV10, and by 77% (40 cases, mostly above, and 124% at worst) in HSE06-D3(BJ). Neither the RPA nor HSE06-D3(BJ) has its own spacings, on which that energy depends steeply.", "The LDA has no long-range dispersion. Its binding energies in an early sample of bilayers differ from r²SCAN+rVV10's by 34% (144 cases, mostly below, and 50% at worst).", "In an early sample, Quantum ESPRESSO differs from VASP by 7% (47 cases, mostly below, and at worst −9.9 against +1.9 mV) in the step, and 11% (56 cases, mostly below, and 18% at worst) in the bridge's energy. Each such percentage is the sum of the differences' sizes over the sum of the values'. A later case can differ by more than the sample's worst.", "A Janus layer's own step differs between the codes through Quantum ESPRESSO's potentials, which were made for PBE. In one MoSSe layer its step is 11% under VASP's with PseudoDojo's and 5% over with SG15's, while harder potentials move VASP's by under 2%.", "Band edges and gaps weren't checked against measurements. These methods' gaps, HSE06's included, are usually under a free layer's quasiparticle gap."], "doubts": ["Some of these results are doubtful; see the notes after them."], "layers_from_the_bottom": [{"layer": "ZrSe₂", "structure": "octahedral (T)", "r²SCAN+rVV10": {"own_lattice_constant_A": 3.791, "strain_percent": 0.0, "size_of_its_own_step_V": 0.0}}], "symmetry": "The two hollow stackings are each other's mirror images, with the same energy and opposite dipoles. So only the first is listed, and the bridge and the eclipsed stacking have no vertical dipole.", "lattice_constant_A": {"r²SCAN+rVV10": 3.791, "rev-vdW-DF2": 3.768, "optB86b-vdW": 3.763, "LDA": 3.709}, "stackings": {"first hollow": {"sites": "AbC AcB", "spacing_A": {"r²SCAN+rVV10": 2.921, "rev-vdW-DF2": 2.845, "optB86b-vdW": 2.848, "LDA": 2.738}, "potential's_step_mV": {"r²SCAN+rVV10": 78.4, "rev-vdW-DF2": 103.8, "optB86b-vdW": 104.0, "LDA": 133.4, "HSE06-D3(BJ)": 69.2}, "upward_force_left_on_the_upper_layer_eV_per_A_per_cell": {"HSE06-D3(BJ)": -0.171}, "electrons_moved_up_1e12_per_cm2": {"r²SCAN+rVV10": [-1.9]}, "rise_of_the_mean_potential_at_the_atoms_between_the_layers_mV": {"r²SCAN+rVV10": 63.6, "rev-vdW-DF2": 85.3, "rev-vdW-DF2 with spin–orbit coupling": 84.5, "optB86b-vdW": 85.8, "LDA": 106.9, "HSE06": 55.4}, "shear_mode_of_rigid_layers_per_cm": {"r²SCAN+rVV10": 18.4, "rev-vdW-DF2": 18.6, "optB86b-vdW": 18.5, "LDA": 18.4}, "breathing_mode_of_rigid_layers_per_cm": {"r²SCAN+rVV10": 43.7, "rev-vdW-DF2": 44.6, "optB86b-vdW": 44.4, "LDA": 47.5}, "gap_eV": {"r²SCAN+rVV10": 0.779, "LDA": 0.144, "HSE06": 1.137}, "valence_and_conduction_edges_against_the_vacuum_above_eV": {"r²SCAN+rVV10": [-5.923, -5.144], "LDA": [-5.545, -5.401], "HSE06": [-6.117, -4.981]}, "their_places": {"r²SCAN+rVV10": ["Γ, with 71% and 29% on the layers from the bottom", "M, with 6% and 94% on the layers from the bottom"], "rev-vdW-DF2 with spin–orbit coupling": ["Γ, with 73% and 27% on the layers from the bottom", "M, with 5% and 95% on the layers from the bottom"], "HSE06": ["Γ, with 68% and 32% on the layers from the bottom", "M, with 11% and 89% on the layers from the bottom"]}}, "bridge": {"sites": "midway between the hollows", "energy_over_the_first_hollow_meV_per_cell": {"r²SCAN+rVV10": 25.26, "LDA": 23.28, "HSE06-D3(BJ)": 35.35}, "spacing_A": {"r²SCAN+rVV10": 3.002, "LDA": 2.812}, "upward_force_left_on_the_upper_layer_eV_per_A_per_cell": {"HSE06-D3(BJ)": -0.165}}, "eclipsed": {"sites": "AbC CbA", "energy_over_the_first_hollow_meV_per_cell": {"r²SCAN+rVV10": 144.15, "optB86b-vdW": 140.76, "LDA": 127.15, "HSE06-D3(BJ)": 190.4}, "spacing_A": {"r²SCAN+rVV10": 3.394, "rev-vdW-DF2": 3.312, "optB86b-vdW": 3.314, "LDA": 3.199}, "upward_force_left_on_the_upper_layer_eV_per_A_per_cell": {"HSE06-D3(BJ)": -0.143}}}, "sliding_between_the_hollows": {"change_in_the_step_from_the_first_to_the_second_mV": {"r²SCAN+rVV10": -156.8, "rev-vdW-DF2": -207.5, "optB86b-vdW": -208.1, "LDA": -266.8, "HSE06-D3(BJ)": -138.4}, "half_the_change_in_polarisation_pC_per_m": {"r²SCAN+rVV10": 0.694, "rev-vdW-DF2": 0.919, "optB86b-vdW": 0.921, "LDA": 1.181, "HSE06-D3(BJ)": 0.613}, "methods_agree_on_that_change's_sign": "yes", "barrier_from_the_lower_hollow_meV_per_cell": {"r²SCAN+rVV10": 25.26, "LDA": 23.28}, "barrier_from_the_lower_hollow_meV_per_A2": {"r²SCAN+rVV10": 2.029, "LDA": 1.954}, "largest_shear_stress_out_of_the_lower_hollow_MPa": {"r²SCAN+rVV10": 465.0, "optB86b-vdW": 468.0, "LDA": 459.0}}, "lone_wall_between_opposite_domains": {"model": "These are worked out from each method's sliding curve and the layer's stiffness, by the continuum Frenkel–Kontorova model of two flat sheets that share the strain, and not from a cell with a wall in it. A shear wall runs along the slip, and a tensile one across it. The width is the slip over its steepest gradient.", "layer's_C11_and_C12_N_per_m": {"r²SCAN+rVV10": [72.7, 13.8], "rev-vdW-DF2": [67.3, 12.7], "optB86b-vdW": [67.9, 13.0], "LDA": [70.2, 13.5]}, "shear_wall's_energy_eV_per_nm": {"r²SCAN+rVV10": 0.887, "rev-vdW-DF2": 0.852, "optB86b-vdW": 0.85, "LDA": 0.84}, "shear_wall's_width_nm": {"r²SCAN+rVV10": 3.29, "rev-vdW-DF2": 3.14, "optB86b-vdW": 3.16, "LDA": 3.22}, "tensile_wall's_energy_eV_per_nm": {"r²SCAN+rVV10": 1.394, "rev-vdW-DF2": 1.337, "optB86b-vdW": 1.337, "LDA": 1.321}, "tensile_wall's_width_nm": {"r²SCAN+rVV10": 5.18, "rev-vdW-DF2": 4.94, "optB86b-vdW": 4.96, "LDA": 5.07}}, "r²SCAN+rVV10_along_the_long_diagonal": {"shift_from_the_eclipsed_stacking_A": [0.0, 1.094, 2.189, 2.736, 3.283], "energy_meV_per_cell": [144.15, 82.85, 0.0, 14.15, 25.26], "spacing_A": [3.394, 3.182, 2.921, 2.964, 3.002], "potential's_step_mV": [0.0, 21.6, 78.4, 54.9, 0.0]}, "r²SCAN+rVV10_structure_in_the_first_hollow": {"cell_A": [[3.2835, -1.8957, 0.0], [3.2835, 1.8957, 0.0], [0.0, 0.0, 24.0]], "fractional_positions": {"Se": "0.0000 0.0000 0.3095; 0.6667 0.6667 0.4391; 0.0000 0.0000 0.5609; 0.3333 0.3333 0.6905", "Zr": "0.3333 0.3333 0.3742; 0.6667 0.6667 0.6258"}}, "notes_on_the_results": {"doubts": ["In LDA the gap in the first hollow is under 0.15 eV, or closed (bands that overlap can show as a negative gap, or as a small positive one). So small a gap is rough, since the k-mesh and the smearing can move it by a few hundredths of an eV or more."]}, "run_times": ["r²SCAN+rVV10 relaxation in VASP, 7 runs (3 to 6 atoms): 65 to 356 s each on 8 vCPUs (AMD EPYC).", "r²SCAN+rVV10 relaxation in VASP, 4 runs (6 atoms): 392 to 656 s each on 16 vCPUs (AMD EPYC, Intel Xeon).", "r²SCAN+rVV10 single point and bands in VASP (6 atoms): 113 s on 16 vCPUs (AMD EPYC).", "r²SCAN+rVV10 single points in VASP (6 atoms): 587 s on 8 vCPUs (AMD EPYC).", "rev-vdW-DF2 relaxation in VASP, 9 runs (3 to 6 atoms): 32 to 394 s each on 8 vCPUs (AMD EPYC, Intel Xeon).", "rev-vdW-DF2 single point and bands in VASP (6 atoms): 92 s on 8 vCPUs (AMD EPYC).", "rev-vdW-DF2 single point and bands with spin–orbit coupling in VASP (6 atoms): 255 s on 16 vCPUs (Intel Xeon).", "rev-vdW-DF2 single points in VASP (6 atoms): 236 s on 8 vCPUs (AMD EPYC).", "optB86b-vdW relaxation in VASP, 9 runs (3 to 6 atoms): 21 to 471 s each on 8 vCPUs (AMD EPYC, Intel Xeon).", "optB86b-vdW single point and bands in VASP (6 atoms): 105 s on 8 vCPUs (AMD EPYC).", "optB86b-vdW single points in VASP (6 atoms): 258 s on 8 vCPUs (Intel Xeon).", "LDA relaxation in VASP, 9 runs (3 to 6 atoms): 14 to 415 s each on 8 vCPUs (AMD EPYC, Intel Xeon).", "LDA single point and bands in VASP (6 atoms): 99 s on 8 vCPUs (AMD EPYC).", "LDA single points in VASP (6 atoms): 136 s on 8 vCPUs (Intel Xeon).", "HSE06-D3(BJ) single point in VASP, 3 runs (6 atoms): 644 to 1,454 s each on 32 vCPUs (AMD EPYC).", "r²SCAN+rVV10 single points with spin in VASP (6 atoms): 538 s on 8 vCPUs (AMD EPYC).", "r²SCAN+rVV10 single points of the layers, together and alone, in VASP (6 atoms): 143 s on 8 vCPUs (Intel Xeon)."]}